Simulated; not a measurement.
{"formula": "BaTiGeO5", "space_group": "C2/c", "property": "large polarons", "method": {"name": "r²SCAN, by Fröhlich's model and Feynman's solution of it, from the band masses, the Born charges and the vibrations at Γ", "program": "dft", "known_error": "In our tests on six simple semiconductors and halides, the electrons' coupling lay within 20% of the value that follows from measurements in five (listed by Devreese, arXiv:cond-mat/0004497) and was half of it in CuCl (whose measured phonon we took from memory), and holes, edges of d or f bands and compounds of Pb, Bi or Po weren't tested."}, "notes": ["The remaining notes are on the crystal's structure and ground state.", "In a wide-gap oxide of Ti, V, Nb, Ta, Mo or W, the gap in r²SCAN is typically 0 to 15% below the measured edge of absorption, by our tests."], "caution": "Some of these results are doubtful; see the notes after them.", "structure": {"cell": {"a": 6.971, "b": 9.321, "c": 7.29, "beta": 113.1}, "sites": [["Ba", "4e", 0, 0.3322, 0.25], ["Ti", "4a", 0, 0, 0], ["Ge", "4e", 0, 0.6919, 0.25], ["O", "4e", 0, 0.0511, 0.25], ["O", "8f", 0.0903, 0.1993, 0.6025], ["O", "8f", 0.1985, 0.4225, 0.9094]], "relaxed_in": "r²SCAN", "starting_structure": "a calculated one from the Alexandria database"}, "values": {"electron_frohlich_coupling": null, "electron_polaron_binding_meV": null, "electron_polaron_mass_m_e": null, "hole_frohlich_coupling": null, "hole_polaron_binding_meV": null, "hole_polaron_mass_m_e": null, "mean_longitudinal_polar_phonon_meV": null}, "ground_state": {"method": "r²SCAN", "program": "dft", "energy_above_hull_meV_per_atom": 33, "magnetic_order": "none"}, "notes_on_the_results": {"notes": ["A vibration at Γ is imaginary, at 167i cm⁻¹, so the crystal would distort. That vibration's kinetic energy is 73% Ti and 24% O. The model can't be solved with that vibration. ε∞, which doesn't depend on the vibrations, is 4.48."]}, "run_times": {"this_property": ["r²SCAN DFPT Γ-point phonons, permittivity and Born charges with their ground state (16 atoms, 45 k-points, further k-points of its own for the field's response): 38 s on 16 vCPUs (Intel Xeon).", "r²SCAN single point with band energies, 2 runs (16 atoms, 45 k-points): 12 s (bands at 105 k-points) and 73 s (bands at 393 k-points) on 16 vCPUs (Intel Xeon).", "r²SCAN single point with band energies, 6 runs (16 atoms, 45 k-points): from 17 s to 20 s (both of those: bands at 10 k-points) on 4 vCPUs (Intel Xeon), summing to 1.9 min.", "Together these used 40 vCPU-minutes."]}}